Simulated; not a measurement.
{"formula": "LiEuGdS3", "space_group": "C2/m", "property": "Mössbauer parameters", "of": {"nucleus": "155Gd"}, "method": {"name": "r²SCAN", "program": "dft", "known_error": "In our tests its isomer shifts missed 17 measured ones by 0.02 mm/s on average, of a range of 0.7."}, "notes": ["The parameters are for atoms at rest. Velocities are for the γ ray of 86.5 keV. The coupling is eQVzz, for the ground level's tabulated quadrupole moment Q of +1270 mb (Stone, IAEA, INDC(NDS)-0833, 2021).", "The isomer shift is against a source in SmPd₃, from the density at the nucleus by a straight line that is fitted to the measured shifts of 17 sites. Thirteen of those sites are in closely related silicides, and none is in an oxide. In our tests on three metals, Vzz was 0.4 to 1.6 times the measured one.", "Spin–orbit coupling is left out, which can move the gradients at and beside Eu and Gd. In our tests it moved some heavy elements' by next to nothing, and Bi's in Bi₂Se₃ by over half.", "The gradients are those of the magnetic state, whose order, uneven filling of the orbitals or slight distortion can give a site a gradient or an asymmetry that the structure's symmetry forbids.", "The remaining notes are on the crystal's structure and ground state.", "r²SCAN can make the volume of a compound of divalent Eu 5% too small.", "r²SCAN can choose the wrong magnetic order in a metal."], "caution": "The crystal's structure or ground state is in some doubt; see the notes after the results.", "values": {"sites": {"Gd": {"isomer_shift_mm_per_s": 0.51, "quadrupole_coupling_mm_per_s": 0.39, "Vzz_1e21_V_per_m2": 0.88, "asymmetry": 0.74, "Vzz_axis": "at 54° to its shortest bond (to S)"}}}, "structure": {"cell": {"a": 16.961, "b": 3.942, "c": 8.215, "beta": 104.27}, "sites": [["Li", "4i", -0.0014, 0, 0.6982], ["Eu", "4i", 0.3663, 0, 0.9338], ["Gd", "4i", 0.3337, 0, 0.4076], ["S", "2a", 0, 0, 0], ["S", "2d", 0, 0.5, 0.5], ["S", "4i", 0.166, 0, 0.3529], ["S", "4i", 0.176, 0, 0.8265]], "relaxed_in": "r²SCAN", "starting_structure": "a calculated one from the Open Quantum Materials Database"}, "ground_state": {"method": "r²SCAN", "program": "dft", "energy_above_hull_meV_per_atom": 0, "magnetic_order": "antiferromagnetic", "kind_of_order_is_decided_in_this_method": false}, "notes_on_the_results": {"notes": ["No hyperfine field is given, since in our tests at Eu and Gd its contact part was 3 to 8 times the whole measured field.", "The remaining notes are on the crystal's structure and ground state.", "The magnetic order is undecided, since the lowest states are too close to rank with confidence.", "r²SCAN puts europium's filled 4f states too high, which often closes a gap. In that functional the crystal's electrons nearly fill whole bands, so the real one may well be a semiconductor."]}, "run_times": {"this_property": ["r²SCAN single point with electric field gradients, 3 runs (24 atoms, 378 k-points, spin-polarised): 63 min to 3.7 h each on 32 vCPUs, summing to 6.9 h.", "r²SCAN single point with electric field gradients, 2 runs (24 atoms, spin-polarised): 5.5 min (168 k-points) and 7.8 min (378 k-points) on 16 vCPUs (Intel Xeon).", "r²SCAN single point with electric field gradients, out of memory (24 atoms, 378 k-points, spin-polarised): 3 s on 32 vCPUs (Intel Xeon).", "r²SCAN single point with electric field gradients, with its SCF unconverged (24 atoms, 378 k-points, spin-polarised): 46 min on 16 vCPUs (Intel Xeon).", "Together these used 237 vCPU-hours."]}}